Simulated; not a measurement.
{"formula": "Ba2Pt4AgGa3", "space_group": "P-4m2", "property": "plasma frequency and Fermi velocity", "method": {"name": "r²SCAN", "program": "The DFT code and BoltzTraP2 26.3.1", "known_error": "In our tests on 28 metals, its plasma frequencies missed the measured ones by 13% in the median and were mostly too high, most of all in the magnets Fe and FeSn, at 1.7 and 2.6 times the measured."}, "notes": ["BoltzTraP2 interpolated the bands from 105 irreducible k-points. The sums over the Fermi surface are at 300 K, without spin–orbit coupling. The plasma frequency is Drude's, unscreened. All electrons are taken to have one mean free path λ, which isn't calculated. Correlations that make electrons heavier are left out."], "values": {"plasma_frequency_eV": 4.19, "rms_fermi_velocity_1e5_m_per_s": 5.76, "resistivity_times_mean_free_path_1e-16_ohm_m2": 17.2, "lowest_plasma_frequency_eV": 2.8, "highest_plasma_frequency_eV": 4.74, "resistivity_times_mean_free_path_along_best_axis_1e-16_ohm_m2": 13.6, "resistivity_times_mean_free_path_along_worst_axis_1e-16_ohm_m2": 36.3}, "structure": {"cell": {"a": 4.508, "c": 10.49}, "sites": [["Ba", "2g", 0, 0.5, 0.2484], ["Pt", "1a", 0, 0, 0], ["Pt", "1b", 0.5, 0.5, 0], ["Pt", "2g", 0, 0.5, 0.6433], ["Ag", "1c", 0.5, 0.5, 0.5], ["Ga", "1d", 0, 0, 0.5], ["Ga", "2g", 0, 0.5, 0.8855]], "relaxed_in": "r²SCAN", "starting_structure": "a calculated one from the Alexandria database"}, "ground_state": {"method": "r²SCAN", "program": "dft", "energy_above_hull_meV_per_atom": 64, "magnetic_order": "none"}, "notes_on_the_results": {"notes": ["The plasma frequency is 4.74 eV in the ab plane and 2.80 along c, with a root mean square of 4.19. On their own k-mesh, these sums have 0.43 states per eV and atom at the Fermi level.", "The resistivity times λ is 13.6 × 10⁻¹⁶ Ω m² in the ab plane and 36.3 along c, with a harmonic mean of 17.2."]}, "run_times": {"this_property": ["r²SCAN single point with band energies (10 atoms, 216 k-points, bands at 50 k-points): 31 s on 4 vCPUs (AMD EPYC).", "r²SCAN single point with band energies, 2 runs (10 atoms, 216 k-points): 11 s (bands at 105 k-points) and 21 s (bands at 320 k-points) on 16 vCPUs (AMD EPYC).", "BoltzTraP2, band interpolation and Boltzmann transport, 2 runs (10 atoms, 9 bands): 6 s (50 irreducible k-points) and 7 s (105 irreducible k-points) on 4 vCPUs (AMD EPYC).", "Together these used 11 vCPU-minutes."]}}